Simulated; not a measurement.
{"material": "amorphous SiO₂/largely crystalline HfO₂ with an oxide layer of 50% La and 50% Pa", "family": "dipole layers between amorphous silica and largely crystalline hafnia", "design": {"dopant": "La", "codopant": "Pa", "share": 50}, "added_cations_1e14_per_cm2": {"La": 3.63, "Pa": 3.63}, "method": "Learned potentials made this structure. NEP89 quenched the two films, and PET-MAD relaxed them, and then, with every mass set to 25 u, melted the middle of the stack at 5000 K, held it at 3200 K for 4.5 ps, cooled it to 1400 K in 9 ps and then to 100 K, and relaxed it. r²SCAN at 500 eV (PAW, Γ point, dipole correction) then relaxed it for up to 12 steps, towards 0.12 eV/Å. Atoms tagged 0 stayed where the potentials put them, and those tagged 2 moved as one body. The undoped stacks' and crystalline oxides' values were calculated beforehand in the DFT code, with the same PAW files. A threshold shift is the vacuum step of a blank, which is the same stack with a layer of HfO₂, less this stack's.", "check_against_measurements": "This method missed its check: for six elements, differences between mean shifts were 0.32 V off, where 0.25 was allowed and predicting no change gives 0.44. That supports a large change's direction, and not its size. The other quantities are unchecked. No measured shift was compared for Pa.", "limits": "There is no silicon channel, gate metal or fixed charge, and the layer was put at the interface by hand. The potentials have no explicit long-range electrostatics. PET-MAD's energies favour large dipoles more than r²SCAN's do, so it probably exaggerates differences between layers. The slab's free faces can set its gap. The melt's height is fixed by an assumed volume for each oxide, which the added thickness mostly repeats.", "note": "This is one small glass. Its step scatters from glass to glass by 0.6 to 1.2 V, depending on the layer, so only the mean of many is a prediction. A state's shares are as the DFT code divides it among the atoms, and another division would give other shares.", "zero_of_the_shifts": "The blank only adds HfO₂ to HfO₂, which should shift nothing, yet its vacuum step lies 0.26 ± 0.05 V from that of the stack with no layer, for an unknown cause. So the zero of these shifts is unsure by about that much, and those from the blank were mostly more negative than the measured ones.", "threshold_shift_of_all_cells_V": {"mean": -0.387, "standard_error": 0.07, "cells": 128, "mean_from_the_stack_with_no_layer": -0.122}, "r2SCAN": {"vacuum_step_hafnia_less_silica_eV": -1.213, "slab_gap_eV": 2.981, "highest_filled_state_shares": {"O": 0.91, "Si": 0.0, "Hf": 0.01, "Pa": 0.07, "La": 0.01}, "lowest_empty_state_shares": {"O": 0.12, "Si": 0.0, "Hf": 0.01, "Pa": 0.87, "La": 0.0}, "threshold_shift_V": -0.077, "largest_force_left_eV_per_angstrom": 0.104, "dopants": {"La": {"effective_coordination_number": 5.85, "oxygen_bond_angstrom": 2.475, "share_of_its_oxygens_on_Si": 0.45, "share_of_its_oxygens_on_Hf": 0.55}, "Pa": {"effective_coordination_number": 5.71, "oxygen_bond_angstrom": 2.186, "share_of_its_oxygens_on_Si": 0.19, "share_of_its_oxygens_on_Hf": 0.67}}, "Si_O_Si_bridges": 43, "oxygens_on_one_Si": 10, "O_O_bonds": 0}, "structure_from_the_learned_potentials": {"cell_angstrom": [10.5, 10.5, 29.0], "elements": "O O O Si O Si Si Si Si O O O Si O O Si O O Si O Si O O Si O Si O Si O Si O O O O O Si O O Si O Si O O O O O O Si O O O O O O O Si O Si Si Si Si O Si O O O O O Si O O O O Hf O Hf Hf O O O O O O O O O Hf Hf O O O Hf O Hf O O O O Hf O Hf O O O Hf O Hf Hf O O O O Hf Hf Hf O Hf Hf O Hf O O O Hf Hf Hf O O O Hf O Hf O O O O O O O O Hf O O O O Pa Pa O La O La La O O Pa O O O O La O Pa O O O O O O", "tags": "101001111001011111000011000010001111110101010010000100011110101101010100221221221222211121211122222122112111212212211112111122121221112121111222111111111111111111111111", "positions_angstrom": [[2.62, 4.987, 10.18], [8.64, 5.703, 7.285], [2.076, 9.746, 8.898], [5.654, 4.928, 6.475], [6.681, 10.021, 8.585], [5.396, 0.438, 8.479], [0.014, 3.108, 11.222], [3.612, 4.814, 11.479], [1.489, 4.713, 9.037], [6.353, 4.644, 7.922], [8.553, 8.902, 7.167], [4.066, 9.676, 14.126], [1.719, 0.686, 8.266], [5.362, 0.902, 12.43], [6.947, 5.018, 12.241], [8.967, 8.683, 11.328], [4.38, 9.77, 7.957], [9.781, 1.588, 11.222], [2.967, 1.622, 5.697], [2.766, 3.223, 5.386], [8.082, 9.222, 8.664], [2.188, 3.916, 7.755], [8.35, 8.159, 9.86], [10.177, 0.42, 10.167], [8.873, 7.211, 5.138], [7.969, 4.474, 8.132], [9.904, 9.843, 5.126], [2.728, 4.519, 6.34], [9.215, 3.821, 11.882], [0.227, 0.651, 5.667], [0.451, 7.987, 6.508], [4.494, 1.259, 5.204], [6.908, 2.604, 11.221], [9.077, 0.002, 9.098], [8.086, 4.502, 9.722], [3.312, 8.755, 8.63], [1.009, 1.249, 9.608], [5.332, 8.699, 12.119], [8.563, 2.838, 5.744], [6.456, 2.834, 18.128], [8.208, 5.837, 5.714], [4.99, 1.199, 9.864], [2.876, 1.287, 7.291], [4.38, 3.337, 11.406], [8.455, 3.114, 7.358], [5.592, 3.574, 5.61], [2.921, 4.924, 12.968], [9.53, 8.482, 5.954], [0.432, 0.506, 7.283], [6.58, 5.996, 5.667], [1.726, 0.815, 5.005], [2.836, 7.901, 12.492], [4.114, 5.325, 6.601], [0.811, 6.047, 8.294], [7.326, 1.817, 5.329], [9.404, 6.845, 13.783], [10.455, 9.52, 11.016], [5.409, 9.913, 13.232], [4.143, 7.724, 11.552], [1.43, 6.865, 7.042], [5.366, 2.025, 11.237], [1.761, 5.754, 5.891], [7.738, 4.05, 11.251], [0.331, 3.848, 9.781], [8.563, 4.352, 5.058], [4.563, 6.142, 11.458], [5.712, 1.647, 7.442], [3.861, 8.175, 10.01], [5.797, 2.002, 5.872], [8.071, 9.824, 11.946], [2.737, 7.598, 7.672], [9.898, 2.016, 5.363], [8.13, 3.137, 22.182], [9.604, 10.136, 23.566], [9.103, 1.335, 16.441], [9.606, 3.136, 23.566], [1.767, 8.386, 22.463], [0.581, 0.014, 18.201], [0.4, 4.884, 23.934], [2.88, 6.636, 22.179], [2.011, 7.264, 17.009], [5.601, 6.638, 21.985], [8.459, 1.387, 23.995], [3.208, 4.886, 23.993], [8.128, 6.639, 22.183], [9.089, 1.294, 19.816], [7.466, 4.808, 18.428], [3.13, 8.398, 18.553], [0.399, 8.386, 23.937], [3.728, 6.224, 18.828], [5.6, 10.136, 21.985], [3.56, 10.452, 16.003], [8.914, 3.376, 18.213], [10.35, 10.107, 19.962], [0.353, 3.135, 21.978], [5.648, 1.386, 23.942], [2.882, 3.136, 22.178], [8.459, 8.388, 23.995], [4.354, 3.135, 23.569], [1.455, 8.409, 20.111], [7.017, 1.387, 22.47], [3.207, 1.387, 23.992], [0.215, 2.636, 14.533], [1.328, 1.398, 20.317], [7.019, 4.887, 22.468], [9.145, 5.024, 20.084], [5.39, 6.608, 19.846], [10.231, 3.287, 19.901], [0.351, 10.135, 21.979], [10.149, 10.428, 14.142], [0.351, 6.636, 21.98], [8.46, 4.889, 23.994], [10.19, 6.756, 20.081], [7.015, 8.387, 22.472], [1.769, 4.884, 22.463], [0.852, 4.924, 16.0], [0.158, 10.474, 16.117], [2.182, 1.502, 18.45], [8.838, 5.68, 16.829], [4.351, 10.136, 23.569], [0.333, 6.237, 18.345], [6.782, 6.854, 18.5], [7.765, 3.208, 14.805], [4.948, 3.315, 16.706], [1.768, 1.386, 22.462], [9.604, 6.636, 23.566], [1.82, 9.44, 15.361], [5.648, 4.885, 23.939], [6.305, 4.886, 16.683], [4.352, 6.635, 23.569], [5.603, 3.135, 21.984], [7.907, 1.423, 18.071], [4.594, 8.42, 19.84], [3.289, 10.372, 18.187], [3.206, 8.386, 23.991], [3.509, 3.083, 18.314], [0.399, 1.387, 23.934], [6.522, 4.926, 20.248], [1.36, 4.782, 20.256], [5.428, 6.78, 14.683], [10.467, 7.005, 16.471], [2.879, 10.136, 22.179], [8.128, 10.137, 22.182], [5.647, 8.386, 23.944], [1.915, 1.314, 16.412], [9.553, 3.801, 15.822], [2.25, 3.235, 14.149], [2.744, 1.38, 13.832], [1.626, 9.87, 13.046], [9.662, 8.783, 16.68], [8.261, 1.021, 13.487], [6.889, 8.451, 16.424], [8.125, 7.358, 14.633], [4.808, 1.45, 16.136], [6.627, 5.141, 14.417], [7.121, 10.202, 17.793], [6.624, 10.009, 14.294], [9.216, 8.467, 20.017], [0.356, 7.246, 14.45], [3.189, 7.14, 14.93], [3.348, 4.662, 16.269], [2.186, 4.913, 18.06], [1.311, 3.024, 12.131], [4.295, 8.606, 16.714], [9.381, 7.405, 12.234], [0.848, 3.12, 18.222], [9.264, 5.241, 14.057], [5.043, 3.751, 14.608]]}, "structure_after_r2SCAN": {"cell_angstrom": [10.5, 10.5, 29.0], "elements": "O O O Si O Si Si Si Si O O O Si O O Si O O Si O Si O O Si O Si O Si O Si O O O O O Si O O Si O Si O O O O O O Si O O O O O O O Si O Si Si Si Si O Si O O O O O Si O O O O Hf O Hf Hf O O O O O O O O O Hf Hf O O O Hf O Hf O O O O Hf O Hf O O O Hf O Hf Hf O O O O Hf Hf Hf O Hf Hf O Hf O O O Hf Hf Hf O O O Hf O Hf O O O O O O O O Hf O O O O Pa Pa O La O La La O O Pa O O O O La O Pa O O O O O O", "tags": "101001111001011111000011000010001111110101010010000100011110101101010100221221221222211121211122222122112111212212211112111122121221112121111222111111111111111111111111", "positions_angstrom": [[2.609, 5.013, 10.14], [8.64, 5.703, 7.285], [2.124, 9.761, 8.905], [5.654, 4.928, 6.475], [6.681, 10.021, 8.585], [5.395, 0.427, 8.451], [-0.004, 3.116, 11.182], [3.606, 4.838, 11.42], [1.477, 4.716, 9.017], [6.353, 4.644, 7.922], [8.553, 8.902, 7.167], [4.035, 9.694, 13.968], [1.719, 0.686, 8.266], [5.382, 0.942, 12.358], [6.955, 5.104, 12.152], [8.934, 8.714, 11.245], [4.392, 9.779, 7.867], [9.743, 1.61, 11.163], [2.967, 1.622, 5.697], [2.766, 3.223, 5.386], [8.082, 9.222, 8.664], [2.188, 3.916, 7.755], [8.332, 8.136, 9.81], [10.152, 0.443, 10.122], [8.873, 7.211, 5.138], [7.969, 4.474, 8.132], [9.904, 9.843, 5.126], [2.728, 4.519, 6.34], [9.2, 3.815, 11.866], [0.227, 0.651, 5.667], [0.451, 7.987, 6.508], [4.494, 1.259, 5.204], [6.891, 2.652, 11.161], [9.054, 0.026, 9.06], [8.119, 4.532, 9.707], [3.348, 8.767, 8.574], [1.007, 1.25, 9.602], [5.369, 8.724, 12.006], [8.563, 2.838, 5.744], [6.317, 3.023, 17.917], [8.208, 5.837, 5.714], [4.956, 1.196, 9.825], [2.876, 1.287, 7.291], [4.353, 3.35, 11.334], [8.455, 3.114, 7.358], [5.592, 3.574, 5.61], [2.875, 4.938, 12.883], [9.53, 8.482, 5.954], [0.432, 0.506, 7.283], [6.58, 5.996, 5.667], [1.726, 0.815, 5.005], [2.854, 7.909, 12.336], [4.114, 5.325, 6.601], [0.811, 6.047, 8.294], [7.326, 1.817, 5.329], [9.409, 6.926, 13.601], [10.428, 9.527, 10.937], [5.396, 9.934, 13.115], [4.191, 7.731, 11.447], [1.43, 6.865, 7.042], [5.353, 2.056, 11.162], [1.761, 5.754, 5.891], [7.737, 4.093, 11.217], [0.312, 3.845, 9.743], [8.563, 4.352, 5.058], [4.588, 6.141, 11.389], [5.712, 1.647, 7.442], [3.97, 8.173, 9.907], [5.797, 2.002, 5.872], [8.04, 9.857, 11.853], [2.737, 7.598, 7.672], [9.898, 2.016, 5.363], [7.895, 3.417, 21.9], [9.369, 10.416, 23.284], [9.002, 1.508, 16.205], [9.37, 3.416, 23.284], [1.531, 8.666, 22.181], [0.48, 0.276, 17.943], [0.165, 5.164, 23.652], [2.644, 6.916, 21.897], [1.912, 7.405, 16.806], [5.366, 6.918, 21.703], [8.224, 1.667, 23.713], [2.972, 5.166, 23.711], [7.893, 6.919, 21.901], [8.929, 1.505, 19.544], [7.329, 5.029, 18.224], [3.0, 8.637, 18.298], [0.164, 8.667, 23.655], [3.592, 6.438, 18.606], [5.364, 10.416, 21.703], [3.472, 10.64, 15.751], [8.768, 3.572, 17.964], [10.195, 10.333, 19.679], [0.118, 3.415, 21.696], [5.413, 1.666, 23.66], [2.647, 3.416, 21.896], [8.224, 8.668, 23.713], [4.118, 3.415, 23.287], [1.266, 8.679, 19.857], [6.782, 1.668, 22.188], [2.971, 1.667, 23.71], [0.217, 2.819, 14.411], [1.146, 1.702, 20.037], [6.783, 5.167, 22.187], [8.956, 5.267, 19.803], [5.247, 6.866, 19.586], [10.095, 3.521, 19.626], [0.115, 10.415, 21.698], [10.092, 10.583, 13.925], [0.116, 6.917, 21.698], [8.225, 5.169, 23.712], [9.968, 7.013, 19.801], [6.78, 8.668, 22.19], [1.534, 5.165, 22.181], [0.741, 5.158, 15.862], [0.066, 10.663, 15.888], [2.057, 1.745, 18.184], [8.683, 5.849, 16.607], [4.115, 10.416, 23.288], [0.176, 6.5, 18.103], [6.709, 7.095, 18.307], [7.719, 3.405, 14.765], [4.84, 3.531, 16.517], [1.532, 1.667, 22.18], [9.369, 6.917, 23.284], [1.736, 9.611, 15.227], [5.413, 5.166, 23.657], [6.123, 5.145, 16.553], [4.116, 6.915, 23.287], [5.368, 3.416, 21.702], [7.758, 1.615, 17.829], [4.458, 8.674, 19.582], [3.157, 10.612, 17.929], [2.971, 8.666, 23.709], [3.365, 3.324, 18.074], [0.164, 1.667, 23.652], [6.331, 5.166, 20.006], [1.152, 5.028, 19.984], [5.428, 6.984, 14.547], [10.312, 7.187, 16.227], [2.643, 10.417, 21.897], [7.893, 10.417, 21.9], [5.412, 8.666, 23.662], [1.836, 1.573, 16.137], [9.525, 3.918, 15.732], [2.259, 3.205, 14.048], [2.723, 1.335, 13.663], [1.572, 9.844, 12.903], [9.577, 8.987, 16.472], [8.169, 1.147, 13.35], [6.796, 8.589, 16.262], [8.163, 7.485, 14.474], [4.652, 1.704, 15.839], [6.647, 5.347, 14.316], [6.973, 10.41, 17.573], [6.588, 10.068, 14.194], [9.022, 8.733, 19.726], [0.346, 7.438, 14.215], [3.178, 7.201, 14.773], [3.206, 4.804, 16.0], [2.042, 5.173, 17.796], [1.315, 3.021, 12.058], [4.192, 8.795, 16.534], [9.353, 7.383, 12.047], [0.711, 3.372, 17.929], [9.26, 5.348, 13.946], [5.069, 3.998, 14.434]]}, "run_times": ["melt and quench of 2 cells with the learned potential PET-MAD, 64 runs (168 atoms): 1,933 to 6,230 s each on 4 vCPUs (AMD EPYC, Intel Xeon).", "r²SCAN relaxation, 128 runs (168 atoms): 371 to 2,107 s each on 16 vCPUs (AMD EPYC, Intel Xeon).", "HSE06 single point, 4 runs (168 atoms): 621 to 896 s each on 16 vCPUs (AMD EPYC, Intel Xeon)."]}